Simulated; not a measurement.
{"formula": "Cs3MoF8", "space_group": "Cmc2_1", "property": "electric field gradients and quadrupole couplings", "method": {"name": "r²SCAN+U (U = 2.7 eV on Mo)", "program": "dft", "known_error": "In our tests on 74 crystals, none a known magnet or with a U, 83 quadrupole couplings lay typically 10% from the measured ones, but small ones can be far off, and in four salts with nearly degenerate d orbitals Fe's Mössbauer splittings were mostly 1.6 to 3 times too large."}, "notes": ["The gradients are for atoms at rest. Vzz is the tensor's principal value of largest size. A coupling is the size of eQVzz/h, for the isotope's tabulated quadrupole moment Q (Stone, IAEA, INDC(NDS)-0833, 2021). A site's number counts its element's sites in the structure's order.", "The gradients are those of the magnetic state, whose order, uneven filling of the orbitals or slight distortion can give a site a gradient or an asymmetry that the structure's symmetry forbids. Where it makes a site's atoms differ, the largest is given. An NQR line leaves out the hyperfine field of that order, which would split it.", "The remaining notes are on the crystal's structure and ground state.", "The gap in r²SCAN+U may be too narrow, but a U on Mo or W can also open a gap in a crystal that is really a metal.", "r²SCAN+U can choose the wrong magnetic order, or give one to a crystal that really has none.", "A U can give moments to a compound with one d electron that really has none, as it does the metal SrVO₃, and VO₂, whose ions really pair.", "With a U, an order of the d orbitals can distort a crystal far more than it really does."], "caution": "The crystal's structure or ground state is in some doubt; see the notes after the results.", "structure": {"cell": {"a": 9.05, "b": 15.304, "c": 6.938}, "sites": [["Cs", "4a", 0, 0.1611, 0], ["Cs", "8b", 0.2351, 0.0793, 0.495], ["Mo", "4a", 0, 0.3374, 0.5022], ["F", "4a", 0, 0.0012, 0.7432], ["F", "4a", 0, 0.2134, 0.4277], ["F", "4a", 0, 0.3422, 0.2234], ["F", "4a", 0, 0.439, 0.6687], ["F", "8b", 0.136, 0.2867, 0.6881], ["F", "8b", 0.1885, 0.3899, 0.4265]], "relaxed_in": "r²SCAN+U (U = 2.7 eV on Mo)", "starting_structure": "a guess, made by putting other elements into another crystal's structure, and relaxing or resizing it with learned potentials"}, "values": {"sites": {"Cs1": {"Vzz_1e21_V_per_m2": -3.57, "asymmetry": 0.37, "Vzz_axis": "along b", "isotope": "133Cs", "quadrupole_coupling_size_MHz": 0.296, "highest_NQR_line_MHz": 0.063}, "Cs2": {"Vzz_1e21_V_per_m2": -4.72, "asymmetry": 0.11, "Vzz_axis": "at 47° to its shortest bond (to F)", "isotope": "133Cs", "quadrupole_coupling_size_MHz": 0.392, "highest_NQR_line_MHz": 0.084}, "Mo": {"Vzz_1e21_V_per_m2": 21.1, "asymmetry": 0.03, "isotope": "95Mo", "quadrupole_coupling_size_MHz": 11.2, "highest_NQR_line_MHz": 3.37}, "F1": {"Vzz_1e21_V_per_m2": -0.66, "asymmetry": 0.01}, "F2": {"Vzz_1e21_V_per_m2": 11.6, "asymmetry": 0.02}, "F3": {"Vzz_1e21_V_per_m2": 13.2, "asymmetry": 0.41}, "F4": {"Vzz_1e21_V_per_m2": 10.1, "asymmetry": 0.64}, "F5": {"Vzz_1e21_V_per_m2": 11.3, "asymmetry": 0.1}, "F6": {"Vzz_1e21_V_per_m2": 11.0, "asymmetry": 0.54}}}, "ground_state": {"method": "r²SCAN+U", "program": "dft", "energy_above_hull_meV_per_atom": 0, "magnetic_order": "ferromagnetic", "kind_of_order_is_decided_in_this_method": false}, "notes_on_the_results": {"notes": ["The remaining notes are on the crystal's structure and ground state.", "The crystal's relaxation began in space group P6_3mc with 24 atoms in the primitive cell, and didn't keep that symmetry.", "Learned potentials relaxed some other structures of this formula and put them higher, and DFT didn't calculate them, so one may still be lower.", "The magnetic order is undecided, since the lowest states are too close to rank with confidence.", "The electrons with a U may settle in several states, and this is the lowest that a search found in this cell."]}, "run_times": {"this_property": ["r²SCAN+U single point with electric field gradients (24 atoms, 96 k-points, spin-polarised): 72 s on 16 vCPUs (Intel Xeon)."]}}